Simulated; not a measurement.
{"series": "CH3C(C)CH3* → CH3C(C)CH2* + H*, on the clean faces of conductors", "what_changes": "the face", "about": "These values are gathered from the members' own records, and the series may have further members that aren't given here. A pair of members is compared in the methods that have both. The methods disagree on it if two put it in opposite orders, each by more than any stated margin, and it's otherwise too close to tell if one is within that margin. Signs are counted likewise. A percentage is null where the mean size is within the margin. Agreement between methods doesn't show that they're right.", "quantities": [{"quantity": "the reaction's energy, in eV", "methods_and_checks": ["Plane-wave PAW DFT. rev-vdW-DF2 made the structures and vibrations, from starts that learned potentials proposed, and r²SCAN+rVV10, optB88-vdW and RPBE are single points on those structures. optB88-vdW is close kin to rev-vdW-DF2, so their agreement shows little, and RPBE has no dispersion, so it binds large fragments too weakly. A star marks what is adsorbed. Each fragment is alone in its cell on a clean face, where a film that grows is crowded and rough. Energies are electronic, with no zero-point energy unless they say so. Against 9 binding energies of H, O and small molecules on Ru, Rh and Ir, derived from measurements, the mean absolute error was 0.33 eV (29% of the mean size) in rev-vdW-DF2, 0.49 (43%) in r²SCAN+rVV10, 0.33 (29%) in optB88-vdW and 0.29 (25%) in RPBE. In rev-vdW-DF2, all of them were too strong. RPBE's error is mostly that of NH₃ and two alkanes, which it binds too weakly or not at all. In rev-vdW-DF2, 7 differences between them of over 0.2 eV (0.61 on average) were 25% off, and 100% had the right sign. So rev-vdW-DF2 missed our pass mark (0.2 eV and 25%, with differences under 50% off and 85% right in sign). Trends between faces are barely tested. No measured case had a halogen, a precursor or a large ligand, or was on Mo or a compound."], "members": [{"member": "Al₃Ti(110)", "rev-vdW-DF2": 0.29, "r²SCAN+rVV10": 0.33, "optB88-vdW": 0.31, "RPBE": 0.51}, {"member": "CoAl(110)", "rev-vdW-DF2": -0.07, "r²SCAN+rVV10": -0.18, "optB88-vdW": 0.03, "RPBE": 0.15}, {"member": "D0₂₃-ZrAl₃(110)", "rev-vdW-DF2": 0.17, "r²SCAN+rVV10": 0.21, "optB88-vdW": 0.18, "RPBE": 0.32}, {"member": "Ir(111)", "rev-vdW-DF2": -0.01, "r²SCAN+rVV10": -0.07, "optB88-vdW": 0.05, "RPBE": 0.14}, {"member": "Mo(110)", "rev-vdW-DF2": -0.69, "r²SCAN+rVV10": -0.78, "optB88-vdW": -0.59, "RPBE": -0.48}, {"member": "Mo₅Si₃(110)", "rev-vdW-DF2": -0.08, "r²SCAN+rVV10": -0.02, "optB88-vdW": -0.01, "RPBE": 0.14}, {"member": "Ni(111)", "rev-vdW-DF2": 0.1, "r²SCAN+rVV10": 0.03, "optB88-vdW": 0.25, "RPBE": 0.45}, {"member": "NiAl(110)", "rev-vdW-DF2": 0.42, "r²SCAN+rVV10": 0.26, "optB88-vdW": 0.53, "RPBE": 0.68}, {"member": "Rh(111)", "rev-vdW-DF2": 0.03, "r²SCAN+rVV10": -0.02, "optB88-vdW": 0.11, "RPBE": 0.2}, {"member": "Ru(0001)", "rev-vdW-DF2": -0.27, "r²SCAN+rVV10": -0.39, "optB88-vdW": -0.12, "RPBE": -0.04}, {"member": "Ru(10-11)", "rev-vdW-DF2": -0.5, "r²SCAN+rVV10": -0.67, "optB88-vdW": -0.34, "RPBE": -0.21}, {"member": "Ru(10-15)", "rev-vdW-DF2": -0.68, "r²SCAN+rVV10": -0.73, "optB88-vdW": -0.68, "RPBE": -0.64}, {"member": "RuAl(110)", "rev-vdW-DF2": -0.29, "r²SCAN+rVV10": -0.42, "optB88-vdW": -0.2, "RPBE": -0.13}, {"member": "TaSi₂(10-12)", "note": "CH3C(C)CH2* moves an atom of the slab by 0.88 Å, so it doesn't simply lie on the face as that was cut.", "rev-vdW-DF2": -0.24, "r²SCAN+rVV10": -0.38, "optB88-vdW": -0.16, "RPBE": 0.04}, {"member": "W(110)", "rev-vdW-DF2": -0.7, "r²SCAN+rVV10": -0.88, "optB88-vdW": -0.57, "RPBE": -0.53}, {"member": "β-Mo₂N(001)", "rev-vdW-DF2": -0.11, "r²SCAN+rVV10": -0.08, "optB88-vdW": -0.02, "RPBE": 0.19}, {"member": "γ-TiAl(110)", "rev-vdW-DF2": -0.12, "r²SCAN+rVV10": -0.17, "optB88-vdW": -0.13, "RPBE": -0.05}], "agreement": {"margin": 0.05, "all methods but RPBE": {"on_each_member's_sign": {"agree": 11, "disagree": 0, "too_close_to_tell": 6}, "on_each_pair's_order": {"agree": 112, "disagree": 3, "too_close_to_tell": 21}}, "all methods": {"on_each_member's_sign": {"agree": 8, "disagree": 4, "too_close_to_tell": 5}, "on_each_pair's_order": {"agree": 110, "disagree": 4, "too_close_to_tell": 22}}, "r²SCAN+rVV10 against rev-vdW-DF2": {"on_each_member's_sign": {"agree": 13, "disagree": 0, "too_close_to_tell": 4}, "on_each_pair's_order": {"agree": 116, "disagree": 1, "too_close_to_tell": 19}, "mean_difference": -0.0712, "mean_absolute_difference_as_percent_of_the_mean_size": 32.5, "mean_absolute_difference_in_changes_between_members_as_percent_of_their_mean_size": 23.2}, "optB88-vdW against rev-vdW-DF2": {"on_each_member's_sign": {"agree": 12, "disagree": 0, "too_close_to_tell": 5}, "on_each_pair's_order": {"agree": 119, "disagree": 1, "too_close_to_tell": 16}, "mean_difference": 0.0818, "mean_absolute_difference_as_percent_of_the_mean_size": 29.6, "mean_absolute_difference_in_changes_between_members_as_percent_of_their_mean_size": 15.7}, "RPBE against rev-vdW-DF2": {"on_each_member's_sign": {"agree": 9, "disagree": 3, "too_close_to_tell": 5}, "on_each_pair's_order": {"agree": 115, "disagree": 2, "too_close_to_tell": 19}, "mean_difference": 0.205, "mean_absolute_difference_as_percent_of_the_mean_size": 73.2, "mean_absolute_difference_in_changes_between_members_as_percent_of_their_mean_size": 23.8}}}, {"quantity": "the barrier, as the rise from the reactants to the highest of them, the top and the products, in eV", "methods_and_checks": ["Plane-wave PAW DFT. rev-vdW-DF2 made the structures and vibrations, from starts that learned potentials proposed, and r²SCAN+rVV10, optB88-vdW and RPBE are single points on those structures. optB88-vdW is close kin to rev-vdW-DF2, so their agreement shows little, and RPBE has no dispersion, so it binds large fragments too weakly. A star marks what is adsorbed. Each fragment is alone in its cell on a clean face, where a film that grows is crowded and rough. Energies are electronic, with no zero-point energy unless they say so. Against 15 barriers of small molecules on Ru, Rh, Ir and NiAl, derived from measurements (three are those of functionals that match molecular beams, one of them RPBE), the mean absolute error was 0.41 eV (46% of the mean size) in rev-vdW-DF2, 0.50 (55%) in r²SCAN+rVV10, 0.35 (39%) in optB88-vdW and 0.16 (18%) in RPBE. On average rev-vdW-DF2 put the 7 from the gas 0.56 eV (77%) too low, the 5 splittings on the surface 0.29 eV (31%) too low and the 3 recombinations 0.28 eV (22%) too high. In rev-vdW-DF2, 29 differences between them of over 0.2 eV (0.87 on average) were 58% off, and 86% had the right sign. So rev-vdW-DF2 missed our pass mark (0.2 eV and 25%, with differences under 50% off and 85% right in sign). RPBE met it. Trends between faces are barely tested. No measured case had a halogen, a precursor or a large ligand, or was on Mo or a silicide."], "members": [{"member": "Al₃Ti(110)", "rev-vdW-DF2": 1.18, "r²SCAN+rVV10": 1.3, "optB88-vdW": 1.18, "RPBE": 1.23}, {"member": "CoAl(110)", "rev-vdW-DF2": 1.05, "r²SCAN+rVV10": 1.15, "optB88-vdW": 1.07, "RPBE": 1.16}, {"member": "D0₂₃-ZrAl₃(110)", "rev-vdW-DF2": 1.28, "r²SCAN+rVV10": 1.4, "optB88-vdW": 1.29, "RPBE": 1.41}, {"member": "Ir(111)", "rev-vdW-DF2": 0.75, "r²SCAN+rVV10": 0.71, "optB88-vdW": 0.85, "RPBE": 0.89}, {"member": "Mo(110)", "rev-vdW-DF2": 0.41, "r²SCAN+rVV10": 0.37, "optB88-vdW": 0.5, "RPBE": 0.57}, {"member": "Mo₅Si₃(110)", "rev-vdW-DF2": 1.03, "r²SCAN+rVV10": 1.18, "optB88-vdW": 1.05, "RPBE": 1.1}, {"member": "Ni(111)", "rev-vdW-DF2": 0.8, "r²SCAN+rVV10": 0.86, "optB88-vdW": 0.91, "RPBE": 1.05}, {"member": "NiAl(110)", "note": "The top moves an atom of the slab by 0.77 Å, so it doesn't simply lie on the face as that was cut.", "rev-vdW-DF2": 1.14, "r²SCAN+rVV10": 1.11, "optB88-vdW": 1.23, "RPBE": 1.32}, {"member": "Rh(111)", "rev-vdW-DF2": 0.7, "r²SCAN+rVV10": 0.69, "optB88-vdW": 0.8, "RPBE": 0.86}, {"member": "Ru(0001)", "rev-vdW-DF2": 0.71, "r²SCAN+rVV10": 0.73, "optB88-vdW": 0.83, "RPBE": 0.87}, {"member": "Ru(10-11)", "rev-vdW-DF2": 0.28, "r²SCAN+rVV10": 0.23, "optB88-vdW": 0.38, "RPBE": 0.43}, {"member": "Ru(10-15)", "rev-vdW-DF2": 0.04, "r²SCAN+rVV10": 0.04, "optB88-vdW": 0.07, "RPBE": 0.06}, {"member": "RuAl(110)", "rev-vdW-DF2": 0.63, "r²SCAN+rVV10": 0.58, "optB88-vdW": 0.71, "RPBE": 0.78}, {"member": "TaSi₂(10-12)", "note": "CH3C(C)CH2* moves an atom of the slab by 0.88 Å, so it doesn't simply lie on the face as that was cut.", "rev-vdW-DF2": 0.82, "r²SCAN+rVV10": 0.78, "optB88-vdW": 0.83, "RPBE": 0.84}, {"member": "W(110)", "rev-vdW-DF2": 0.48, "r²SCAN+rVV10": 0.4, "optB88-vdW": 0.57, "RPBE": 0.63}, {"member": "β-Mo₂N(001)", "rev-vdW-DF2": 0.68, "r²SCAN+rVV10": 0.74, "optB88-vdW": 0.74, "RPBE": 0.9}, {"member": "γ-TiAl(110)", "rev-vdW-DF2": 1.14, "r²SCAN+rVV10": 1.23, "optB88-vdW": 1.13, "RPBE": 1.19}], "agreement": {"margin": 0.05, "all methods but RPBE": {"on_each_member's_sign": {"agree": 16, "disagree": 0, "too_close_to_tell": 1}, "on_each_pair's_order": {"agree": 115, "disagree": 2, "too_close_to_tell": 19}}, "all methods": {"on_each_member's_sign": {"agree": 16, "disagree": 0, "too_close_to_tell": 1}, "on_each_pair's_order": {"agree": 113, "disagree": 4, "too_close_to_tell": 19}}, "r²SCAN+rVV10 against rev-vdW-DF2": {"on_each_member's_sign": {"agree": 16, "disagree": 0, "too_close_to_tell": 1}, "on_each_pair's_order": {"agree": 117, "disagree": 1, "too_close_to_tell": 18}, "mean_difference": 0.0224, "mean_absolute_difference_as_percent_of_the_mean_size": 8.1, "mean_absolute_difference_in_changes_between_members_as_percent_of_their_mean_size": 21.4}, "optB88-vdW against rev-vdW-DF2": {"on_each_member's_sign": {"agree": 16, "disagree": 0, "too_close_to_tell": 1}, "on_each_pair's_order": {"agree": 121, "disagree": 0, "too_close_to_tell": 15}, "mean_difference": 0.06, "mean_absolute_difference_as_percent_of_the_mean_size": 7.9, "mean_absolute_difference_in_changes_between_members_as_percent_of_their_mean_size": 12.9}, "RPBE against rev-vdW-DF2": {"on_each_member's_sign": {"agree": 16, "disagree": 0, "too_close_to_tell": 1}, "on_each_pair's_order": {"agree": 117, "disagree": 1, "too_close_to_tell": 18}, "mean_difference": 0.128, "mean_absolute_difference_as_percent_of_the_mean_size": 16.5, "mean_absolute_difference_in_changes_between_members_as_percent_of_their_mean_size": 19.0}}}]}